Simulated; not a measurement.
{"formula": "Ca2Si", "space_group": "Pnma", "property": "Seebeck coefficient against doping and temperature", "of": {"carriers": "electrons"}, "method": {"name": "Boltzmann equation at a constant relaxation time, on HSE06's bands with spin–orbit coupling, as our own script fitted them to its levels and r²SCAN's", "program": "The DFT code and BoltzTraP2 26.3.1", "known_error": "In our tests on 16 doped crystals with gaps under 1 eV in r²SCAN, it missed 66 measured coefficients by 20 μV/K in the median, and nine in ten by under 70. Our checks add no k-points between the lines that a note describes, so a value can occasionally be off by several times what they show, above all where many bands cross near an edge, as in a supercell."}, "notes": ["Each mass is that of one parabolic band with as many electrons and the same conductivity or Seebeck coefficient. Those are of the electrons alone, and count the undoped crystal's own among them.", "The values without an axis are for grains of all orientations side by side.", "While one sign of carrier conducts, the coefficient depends on how the relaxation time changes with energy, and not on its length. The second set of values has scattering in proportion to the density of states, which in doped crystals missed measurements by more, nearly always falling short, and sometimes had the wrong sign.", "Doping only moves the Fermi level in the static crystal's bands, which is crude at 10²¹ per cm³. Phonon drag and polarons are left out, and whether the crystal can be so doped or so heated isn't calculated."], "caution": "Some of these results are doubtful; see the notes after them.", "structure": {"cell": {"a": 7.619, "b": 4.815, "c": 9.007}, "sites": [["Ca", "4c", 0.0194, 0.25, 0.1776], ["Ca", "4c", 0.1537, 0.25, 0.5751], ["Si", "4c", 0.2534, 0.25, 0.8958]], "relaxed_in": "r²SCAN", "starting_structure": "a calculated one from the Materials Project"}, "values": {"net_doping_per_cm3": [1e+18, 1e+19, 1e+20, 1e+21], "seebeck_coefficient_microvolt_per_K": {"300 K": [-366, -181, -88, -35], "600 K": [-495, -306, -164, -75], "900 K": [-384, -397, -231, -111]}, "seebeck_coefficient_with_scattering_by_density_of_states_microvolt_per_K": {"300 K": [-314, -130, 1, 6], "600 K": [-399, -206, -44, 1], "900 K": [-353, -271, -97, -8]}, "seebeck_coefficient_by_axis_microvolt_per_K": {"a": {"300 K": [-369, -185, -98, -43], "600 K": [-508, -323, -182, -93], "900 K": [-84, -410, -254, -129]}, "b": {"300 K": [-363, -177, -72, -37], "600 K": [-479, -288, -144, -73], "900 K": [-502, -378, -211, -104]}, "c": {"300 K": [-375, -194, -125, -26], "600 K": [-541, -352, -200, -65], "900 K": [-472, -435, -256, -107]}}, "conductivity_over_relaxation_time_1e18_per_ohm_m_s": {"300 K": [0.099, 0.97, 8.1, 48], "600 K": [0.086, 0.84, 7.3, 46], "900 K": [0.12, 0.69, 6.2, 42]}, "conductivity_over_relaxation_time_by_axis_1e18_per_ohm_m_s": {"a": {"300 K": [0.047, 0.46, 4.2, 31], "600 K": [0.043, 0.43, 4.0, 31], "900 K": [0.092, 0.39, 3.7, 30]}, "b": {"300 K": [0.21, 2.0, 15, 69], "600 K": [0.17, 1.6, 13, 66], "900 K": [0.18, 1.2, 10, 62]}, "c": {"300 K": [0.043, 0.43, 5.1, 44], "600 K": [0.047, 0.47, 5.1, 39], "900 K": [0.073, 0.47, 4.6, 36]}}, "undoped_seebeck_coefficient_microvolt_per_K": {"600 K": -185, "900 K": -166}, "undoped_seebeck_coefficient_with_scattering_by_density_of_states_microvolt_per_K": {"600 K": -408, "900 K": -252}, "undoped_seebeck_coefficient_by_axis_microvolt_per_K": {"a": {"600 K": 388, "900 K": 226}, "b": {"600 K": -638, "900 K": -466}, "c": {"600 K": -336, "900 K": -299}}, "undoped_conductivity_over_relaxation_time_1e18_per_ohm_m_s": {"600 K": 0.0045, "900 K": 0.085}, "undoped_conductivity_over_relaxation_time_by_axis_1e18_per_ohm_m_s": {"a": {"600 K": 0.0054, "900 K": 0.099}, "b": {"600 K": 0.0061, "900 K": 0.11}, "c": {"600 K": 0.0022, "900 K": 0.05}}, "undoped_carriers_of_each_sign_per_cm3": {"600 K": 3.3e+16, "900 K": 7.8e+17}, "fermi_level_above_the_conduction_band_bottom_eV": {"300 K": [-0.04, 0.03, 0.17, 0.39], "600 K": [-0.15, -0.03, 0.13, 0.37], "900 K": [-0.28, -0.12, 0.07, 0.34]}, "conductivity_mass_in_electron_masses": {"300 K": [0.28, 0.29, 0.35, 0.59], "600 K": [0.33, 0.34, 0.39, 0.62], "900 K": [0.41, 0.41, 0.45, 0.66]}, "seebeck_mass_in_electron_masses": {"300 K": [0.37, 0.38, 0.66, 1.2], "600 K": [0.51, 0.54, 0.75, 1.3], "900 K": [0.74, 0.76, 0.9, 1.4]}, "highest_power_factor_over_relaxation_time_1e10_W_per_m_K2_s": {"300 K": 8.4, "600 K": 27, "900 K": 52}, "doping_at_that_power_factor_per_cm3": {"300 K": 3e+20, "600 K": 5e+20, "900 K": 1e+21}, "seebeck_coefficient_at_that_power_factor_microvolt_per_K": {"300 K": -66, "600 K": -101, "900 K": -111}, "with_a_coefficient_of_at_least_100_microvolt_per_K": {"highest_power_factor_over_relaxation_time_1e10_W_per_m_K2_s": {"300 K": 4.0}, "doping_at_that_power_factor_per_cm3": {"300 K": 4e+19}, "seebeck_coefficient_at_that_power_factor_microvolt_per_K": {"300 K": -100}}, "gap_of_these_bands_eV": 0.71}, "ground_state": {"method": "r²SCAN", "program": "dft", "energy_above_hull_meV_per_atom": 0, "magnetic_order": "none"}, "notes_on_the_results": {"notes": ["The bands are r²SCAN's, corrected by a fit to HSE06's own levels at 38 k-points. Near the edges the fit misses a point that is left out of it by about 6 meV, on average.", "The bands have a gap of 0.71 eV, against a gap of 0.54 eV in r²SCAN with spin–orbit coupling. HSE06 was made self-consistent on a thin k-mesh, which can widen a narrow gap by about 0.05 eV.", "Within 0.3 eV of their bottom, the conduction bands have minima at Γ (one valley), at the zone-boundary point k = (0, 0.5, 0.5) (one valley, shared by 2 bands, 0.15 eV higher) and at a point near k = (0, 0.38, 0) (2 valleys, 0.22 eV higher). Here k is in the reciprocal axes of the conventional cell. Valleys with a barrier of under 15 meV between them count as one. Where two bands cross, the interpolation can make the crossing look like a valley.", "The sums count the calculated bands' states within 1.2 eV of the band edges, with BoltzTraP2's limit on the Fermi function's argument (fd._FD_XMAX) set to 60. For the second set, our script finds the mean squared velocity at each energy in bins of 0.005 meV, on up to eight randomly shifted k-meshes.", "BoltzTraP2 interpolated the bands from 700 k-points that symmetry leaves distinct, and misses further points near the edges by about 1 meV. The crystal's lattice planes lie up to 9.0 Å apart, so each k-point near a band edge was put on a line of 12 across the zone, at right angles to those planes. As a check, the sums were repeated with lines of half as many, and with a Fourier series that is smoother from one line to the next, each time with other random shifts. That changes the given tables of Seebeck coefficients and conductivities by 4% or less, with a coefficient's size taken as at least 86 μV/K and at most 500.", "The undoped crystal's own electrons and holes change the coefficient by 10 μV/K or more up to 10¹⁸ per cm³ at 900 K, and the second set's often at heavier doping and lower temperature too. Those values hang on the gap, and on giving electrons and holes the same relaxation time.", "The undoped values hang on the gap, and the coefficient above all on the assumption that electrons and holes have the same relaxation time. At 600 K they hold only for a perfect crystal, since a real one's defects can outnumber so few carriers. At 300 K so few carriers cross the gap that they aren't given.", "The highest power factor is sought among the dopings of 10¹⁷ to 10²¹ per cm³ that give the coefficient the carriers' own sign, and leave the Fermi level within 0.5 eV of the gap. At 900 K it is still rising at one of those limits. At 300 K its coefficient is under 100 μV/K in size, so the carriers' own conduction of heat would leave a poor thermoelectric.", "The remaining notes are on the crystal's structure and ground state.", "At its size, the gap in r²SCAN is typically 20 to 40% too narrow, by our tests, and can be under half the real one."]}, "run_times": {"this_property": ["r²SCAN+SOC single point with band energies, 8 runs (12 atoms, 60 k-points): from 12 s (bands at 8 k-points) to 42 s (bands at 90 k-points) on 16 vCPUs (AMD EPYC), summing to 2.9 min.", "Gaussian-process model of a hybrid's correction to the bands, 3 runs: 1 to 2 s each on 4 vCPUs (Intel Xeon), summing to 4 s.", "HSE06+SOC single point with band energies, 2 runs (12 atoms, 18 k-points, light settings): 76 s (bands at 12 k-points) and 1.8 min (bands at 18 k-points) on 16 vCPUs (AMD EPYC).", "r²SCAN+SOC single point with band energies, 4 runs (12 atoms, 60 k-points): from 77 s to 2.7 min (both of those: bands at 116 k-points) on 16 vCPUs (Intel Xeon), summing to 7.5 min.", "BoltzTraP2, band interpolation and Boltzmann transport, 3 runs (12 atoms, 14 bands): from 11 s to 19 s (both of those: 700 irreducible k-points) on 4 vCPUs (AMD EPYC), summing to 47 s.", "BoltzTraP2, band interpolation and search for valleys (12 atoms, 14 bands, 240 irreducible k-points): 6 s on 4 vCPUs (AMD EPYC).", "Together these used 3.7 vCPU-hours."]}}